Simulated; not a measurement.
{"formula": "CaMn2As2", "space_group": "P-3m1", "property": "effective masses", "method": {"name": "r²SCAN without spin–orbit coupling or phonons, as the bare bands' conductivity masses, averaged over each edge's carriers at 300 K", "program": "The DFT code and BoltzTraP2 26.3.1", "known_error": "We have no test on magnets, whose masses depend strongly on the functional."}, "notes": ["A carrier's mass is the harmonic mean over directions.", "The distance to the next band is the least at one k-point, among the states within 0.1 eV of the edge.", "Spin–orbit coupling splits a degenerate valence top, and can make the holes' density-of-states mass lighter.", "The moments are held in their order, which a real crystal may have lost at 300 K. Another order, even of nearly the same energy, can halve or double a heavy mass.", "The remaining notes are on the crystal's structure and ground state.", "A non-collinear magnetic order, of which none was calculated, may be lower.", "r²SCAN can choose the wrong magnetic order, or give one to a crystal that really has none."], "caution": "Some of these results are doubtful; see the notes after them.", "values": {"electron_mass_mₑ": 1.0, "electron_masses_by_direction_mₑ": {"in the ab plane": 0.98, "along c": 1.1}, "electron_density_of_states_mass_mₑ": 2.9, "effective_density_of_conduction_states_at_300_K_per_cm3": 1.3e+20, "conduction_bottom_at": "M", "distance_to_the_next_conduction_band_of_its_spin_eV": 0.83, "hole_mass_mₑ": 0.46, "hole_masses_by_direction_mₑ": {"in the ab plane": 0.34, "along c": 1.4}, "hole_density_of_states_mass_mₑ": 0.88, "effective_density_of_valence_states_at_300_K_per_cm3": 2.1e+19, "valence_top_at": "Γ", "distance_to_the_next_valence_band_of_its_spin_eV": 0.0}, "structure": {"cell": {"a": 4.225, "c": 6.969}, "sites": [["Ca", "1a", 0, 0, 0], ["Mn", "2d", "1/3", "2/3", 0.3797], ["As", "2d", "1/3", "2/3", 0.7414]], "relaxed_in": "r²SCAN", "starting_structure": "a calculated one from the Materials Project"}, "ground_state": {"method": "r²SCAN", "program": "dft", "energy_above_hull_meV_per_atom": 0, "magnetic_order": "antiferromagnetic"}, "notes_on_the_results": {"notes": ["Two bands of one spin meet at the valence top.", "The gap of these bands, 0.39 eV, is well under HSE06's, 1.00, so their edges may be other states than the real ones, or have other shapes.", "The real crystal may be a metal, without these band edges.", "The remaining notes are on the crystal's structure and ground state.", "Learned potentials relaxed some other structures of this formula and put them higher, and DFT didn't calculate them, so one may still be lower.", "In rougher runs, whose k-points may differ, another magnetic order has nearly the lowest one's energy, and a gap in r²SCAN that is about 0.6 eV wider.", "Without a U, the gap in r²SCAN of a compound with moments on an open d shell can be several times too narrow."]}, "run_times": {"this_property": ["r²SCAN single point with band energies, 2 runs (5 atoms, 450 k-points, spin-polarised): 58 s (bands at 69 k-points) and 59 s (bands at 99 k-points) on 4 vCPUs (Intel Xeon).", "r²SCAN single point with band energies, 4 runs (5 atoms, 450 k-points, spin-polarised): from 19 s (bands at 252 k-points) to 42 s (bands at 320 k-points) on 16 vCPUs, summing to 1.9 min.", "BoltzTraP2, band interpolation and Boltzmann transport (5 atoms, 6 bands, 611 irreducible k-points): 46 s on 4 vCPUs (AMD EPYC).", "Together these used 40 vCPU-minutes."]}}